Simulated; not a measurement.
{"material": "amorphous Si₇₈B₁₂Al₁₀ oxynitride with 20% N", "nominal_atomic_percent": {"Al": 3.68, "B": 4.41, "N": 12.64, "O": 50.57, "Si": 28.7}, "how_its_cells_were_made": "The learned potential PET-MAD-S 1.6 cooled 6 melts of about 100 atoms (starting temperature 4300 to 4500 K) at 120 K/ps, with its pressure corrected to DFT's, to 45% of their starting temperature, and then to 300 K in a few ps. VASP, in r²SCAN+rVV10 without spin, then relaxed each glass's atoms and volume at 0 K. Springs kept the hot anions from pairing. So fast a quench leaves more disorder than a real glass has, and the composition may really crystallise or unmix.", "caution": "Some of these results are doubtful; see the notes after them.", "cell": "Number 2 of 6. One cell's values scatter about the glass's.", "atoms_in_the_cell": {"Al": 4, "B": 5, "N": 13, "O": 52, "Si": 29}, "structure": {"method": "A learned potential's quench, last relaxed in r²SCAN+rVV10 by our DFT code.", "cubic_cell_side_angstrom": 11.148, "positions_angstrom": {"Al": [[8.03, 4.51, 8.94], [0.17, 10.16, 6.71], [2.51, 8.79, 4.53], [6.98, 7.3, 7.67]], "B": [[6.52, 3.34, 2.44], [6.63, 11.09, 9.88], [10.7, 4.47, 10.0], [7.48, 5.27, 6.47], [5.0, 6.1, 3.23]], "N": [[5.3, 3.34, 6.34], [7.91, 5.78, 7.68], [0.21, 5.11, 10.97], [7.53, 2.99, 3.44], [3.12, 7.83, 5.92], [3.0, 10.62, 0.73], [5.64, 11.12, 10.71], [3.12, 1.3, 6.47], [3.07, 4.77, 10.76], [3.24, 0.29, 9.24], [9.96, 3.96, 9.04], [9.63, 10.71, 7.19], [1.1, 10.82, 2.36]], "O": [[8.35, 1.15, 5.27], [4.7, 5.13, 4.14], [6.29, 5.87, 5.98], [4.28, 10.06, 7.01], [7.07, 3.12, 8.54], [10.65, 6.82, 4.72], [1.3, 7.17, 9.88], [0.93, 3.09, 7.05], [1.85, 7.55, 3.54], [7.28, 6.85, 1.37], [5.81, 7.16, 3.54], [0.84, 9.73, 4.96], [3.06, 8.37, 8.56], [5.36, 7.73, 7.68], [0.61, 8.9, 7.79], [9.58, 2.39, 7.09], [9.48, 9.43, 9.76], [7.38, 0.15, 3.04], [7.94, 8.63, 3.27], [2.18, 6.43, 1.1], [10.12, 4.25, 4.21], [4.56, 5.98, 1.94], [4.45, 3.37, 8.91], [3.85, 2.04, 11.12], [9.74, 10.68, 3.63], [9.81, 7.4, 0.32], [5.68, 1.21, 4.8], [7.64, 11.05, 9.06], [3.23, 1.28, 2.6], [9.09, 4.95, 1.07], [3.68, 5.33, 6.56], [11.08, 6.1, 2.3], [0.84, 0.56, 10.66], [10.77, 8.62, 2.85], [1.48, 5.33, 5.16], [8.03, 4.28, 5.71], [6.64, 4.28, 1.49], [5.33, 2.68, 2.47], [1.03, 0.61, 7.94], [10.46, 4.98, 6.65], [5.39, 1.17, 7.77], [8.07, 5.82, 3.6], [1.92, 2.64, 9.49], [7.38, 5.32, 10.33], [2.93, 3.92, 2.16], [3.39, 9.98, 3.62], [1.51, 6.42, 7.51], [3.55, 2.87, 4.46], [8.95, 9.87, 1.19], [0.12, 0.93, 5.75], [0.32, 9.34, 0.26], [7.92, 8.71, 7.79]], "Si": [[4.02, 8.46, 7.26], [3.36, 3.22, 10.09], [3.29, 5.24, 1.3], [9.58, 1.0, 6.3], [9.89, 9.02, 0.12], [2.41, 6.25, 6.17], [2.84, 10.91, 2.45], [8.47, 10.1, 2.75], [10.98, 5.29, 5.17], [0.3, 7.26, 3.35], [0.07, 10.05, 3.47], [3.77, 2.74, 2.86], [7.33, 7.16, 2.97], [1.75, 5.92, 10.77], [1.57, 7.78, 8.41], [1.26, 10.58, 0.64], [7.55, 5.37, 0.74], [8.71, 9.94, 8.41], [3.98, 0.34, 7.7], [1.72, 1.02, 9.39], [8.46, 4.32, 4.15], [4.99, 4.91, 5.75], [1.41, 1.6, 6.64], [4.04, 0.39, 10.81], [10.56, 3.61, 7.46], [5.63, 2.81, 7.95], [7.2, 1.37, 4.15], [10.31, 5.98, 0.92], [4.46, 2.08, 5.53]]}}, "density": {"method": "The volume that VASP's r²SCAN+rVV10 gave after the learned potential's quench.", "known_error": "It was 4% from the measured density (root mean square) in 45 oxide glasses and dense films.", "g_per_cm3": 2.39}, "thermal_conductivity": {"method": "Calculated by the harmonic theory of Allen and Feldman, in r²SCAN+rVV10 without spin, by our plane-wave PAW DFT code. That relaxed the cell's atoms again at its volume, to 0.003 eV/Å, and found its force constants by perturbation theory, at 500 eV and Γ. They were interpolated to 4×4×4 wavevectors, with the long-ranged forces of the Born charges. A mode's diffusivity sums its couplings to the others by the heat flux, and we gave that sum's delta function a Gaussian's standard deviation of 1.6 meV, which is four spacings of the lower half of the modes. The modes have Bose–Einstein statistics, and the structure is frozen at every temperature. Anharmonicity, the long free paths of sound waves, any electrons' heat and a film's interfaces are left out.", "known_error": "It usually reads low, and it failed its check on films. For about 55 bulk oxide glasses at room temperature, it gave a median 0.8 of the measured value, and 0.65 to 1.1 for eight in ten. About a quarter of those were measured as diffusivities, which we multiplied by our own heat capacities. For 19 oxide and nitride films the median was 0.8 too, but that range was 0.5 to 1.6, and it predicted the changes between one laboratory's films no better than assuming none. In–Zn and In–Ga–Zn oxides read 0.45 to 0.75, and no oxide of Hf or Zr could be checked. Other temperatures are nearly unchecked, and the cold values can be much lower still, as Si₃N₄'s was at 100 K.", "cautions": ["Some of these results are doubtful; see the notes after them."], "at_300_k_w_per_m_k": 0.938, "along_x_y_and_z_at_300_k_w_per_m_k": [0.888, 0.962, 0.965], "by_temperature_w_per_m_k": {"100 K": 0.421, "150 K": 0.613, "200 K": 0.754, "250 K": 0.859, "300 K": 0.938, "400 K": 1.05, "500 K": 1.11, "600 K": 1.16}, "notes_on_the_results": {"cautions": ["In this cell, some interpolated modes away from Γ are imaginary, and are left out."]}}, "dielectric_response": {"method": "Perturbation theory in r²SCAN+rVV10 by our DFT code, on a shifted 2×2×2 mesh, with the ions' part from the harmonic modes at Γ. One soft mode can dominate that part in a cell.", "known_error": "These weren't themselves checked against measurements. In 356 oxide cells both constants were a median 2% above those of a method in VASP, whose static constant erred by about 25% against measured oxides. That one was 1.6 to 1.8 times too high for five of nine films with much La or Zr, and only 0.4 to 0.6 of the four highest measured constants, those of Nb₂O₅, SrTa₂O₆, LaLuO₃ and a bismuth borate.", "electronic_dielectric_constant": 2.49, "static_dielectric_constant": 5.79, "mean_born_charges_e": {"Al": 2.68, "B": 1.94, "N": -1.96, "O": -1.69, "Si": 3.21}}, "notes_on_the_results": {"caution": ["In this cell, as last relaxed in r²SCAN+rVV10 by our DFT code, boron has only two neighbours within 2 Å at 2 of 5 sites. The learned potential's fast quench often leaves such atoms, which a real glass needn't have. In r²SCAN+rVV10, cells with them typically have a harmonic mode at 1,800 to 2,100 cm⁻¹, which cells without them lack."]}, "run_times": ["r²SCAN+rVV10 relaxation, perturbation theory with a field and Allen–Feldman sums in our DFT code (103 atoms): 504 s on 16 vCPUs (AMD EPYC)."]}